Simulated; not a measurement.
{"formula": "Mg2In2Te5", "space_group": "P-3m1", "property": "one free layer's structure and bands, and the energy to peel it off the crystal", "method": {"name": "r²SCAN+rVV10, with HSE06 for the gap that is marked so", "program": "dft", "known_error": "In our tests its exfoliation energies lay within the wide scatter of measurements for three crystals and 35% under the one measurement for a fourth, the gaps of 11 monolayers were on average a fifth narrower than tunnelling spectra give on a substrate (which itself narrows them), and the ionisation energies of three dichalcogenides were within 0.15 eV of the usual values on a substrate, so that with the narrow gaps their affinities came out 0.4 to 0.6 eV too large, while wide-gap BN's ionisation energy was 1.5 eV too small. Those tests were all without HSE06."}, "notes": ["The layer's other figures leave out spin–orbit coupling.", "The shortest contact between the crystal's layers is Te–Te.", "The layer was relaxed with about 14 Å of vacuum between its images, keeping its symmetry, and wasn't tested for distortions or unstable vibrations. Its cell is converged to about 0.3% by its stress, with any steps made between relaxations in fixed cells.", "The space group and the ground state are the bulk crystal's, as are the sizes of the errors in the later notes, though their warnings about the method hold for the layer too.", "The remaining notes are on the crystal's structure and ground state.", "Without spin–orbit coupling, a narrow gap in r²SCAN+rVV10 of a compound of Sb, Te, Hg or Tl can be too wide as well as too narrow.", "With spin–orbit coupling a gap in r²SCAN+rVV10 is usually too narrow, so it needn't be nearer the real one than the gap without."], "caution": "Some of these results are doubtful; see the notes after them.", "structure": {"free_layer": {"layer_group_in_its_standard_setting": "p-3m1", "cell": {"a": 4.343, "b": 4.343, "gamma": 120.0}, "columns": ["element", "x", "y", "height_Å"], "atoms": [["Mg", 0.3333, 0.6667, -1.72], ["Mg", 0.6667, 0.3333, 1.72], ["In", 0.6667, 0.3333, -5.859], ["In", 0.3333, 0.6667, 5.859], ["Te", 0.3333, 0.6667, -7.202], ["Te", 0.6667, 0.3333, -3.152], ["Te", 0.0, 0.0, 0.0], ["Te", 0.3333, 0.6667, 3.152], ["Te", 0.6667, 0.3333, 7.202]], "relaxed_in": "r²SCAN+rVV10"}, "bulk_crystal": {"cell": {"a": 4.343, "c": 17.788}, "sites": [["Mg", "2d", "1/3", "2/3", 0.0967], ["In", "2d", "1/3", "2/3", 0.6706], ["Te", "1a", 0, 0, 0], ["Te", "2d", "1/3", "2/3", 0.4049], ["Te", "2d", "1/3", "2/3", 0.8228]], "relaxed_in": "r²SCAN+rVV10", "starting_structure": "a calculated one, made by putting other elements into a structure from the Materials Project or the Crystallography Open Database and relaxing it with the learned potential PET-OMat"}}, "values": {"exfoliation_energy_meV_per_Å2": 15.2, "exfoliation_energy_meV_per_atom": 28, "layer_band_gap_eV": 1.12, "layer_gap_is_direct": null, "layer_least_direct_gap_eV": 1.14, "layer_least_direct_gap_at": "Γ", "layer_band_gap_hse06_eV": 1.4, "layer_band_gap_with_spin_orbit_eV": 0.9, "layer_ionisation_energy_eV": 4.92, "layer_electron_affinity_eV": 3.8, "layer_magnetic_order": "none", "layer_thickness_between_outermost_nuclei_Å": 14.4, "layer_strain_when_freed_percent": 0.0, "layer_spacing_in_the_crystal_Å": 17.79, "shortest_contact_between_layers_Å": 4.21}, "ground_state": {"method": "r²SCAN+rVV10", "program": "dft", "energy_above_hull_meV_per_atom": 20, "magnetic_order": "none"}, "notes_on_the_results": {"notes": ["The layer's gap comes out indirect, with its valence top at a point 0.2 of the way from Γ to M and its conduction bottom at Γ, but by under 0.1 eV, too little for the method to settle.", "In HSE06, by the DFT code, at the same positions and without spin–orbit coupling, the layer's gap is 1.40 eV, direct or nearly so. The crystal's gap in HSE06 is 1.12 eV.", "In the DFT code's r²SCAN+rVV10, the layer's gap is 0.90 eV with spin–orbit coupling and 1.12 eV without.", "The remaining notes are on the crystal's structure and ground state.", "The crystal's relaxation moved far from the starting structure."]}, "run_times": {"this_property": ["r²SCAN+rVV10 single point, 6 runs (9 atoms): from 7 s (25 k-points, cell with vacuum) to 25 s (147 k-points) on 4 vCPUs (AMD EPYC), summing to 86 s.", "r²SCAN+rVV10 single point (9 atoms, 147 k-points): 9 s on 16 vCPUs (AMD EPYC).", "r²SCAN+rVV10 relaxation in a fixed cell, 2 runs (9 atoms, 49 k-points, cell with vacuum): 7 s (2 steps) and 10 s (5 steps) on 16 vCPUs (AMD EPYC).", "r²SCAN+rVV10 single point with band energies, 4 runs (9 atoms, cell with vacuum): from 13 s (36 k-points, bands at 17 k-points) to 19 s (36 k-points, bands at 27 k-points) on 4 vCPUs (AMD EPYC), summing to 67 s.", "HSE06 single point with band energies, 2 runs (9 atoms, bands at 2 k-points): 34 s (36 k-points, cell with vacuum) and 39 s (72 k-points) on 16 vCPUs (AMD EPYC).", "r²SCAN+rVV10+SOC single point with band energies, 2 runs (9 atoms, 25 k-points, cell with vacuum): 10 s (with a search for the band edges over many further k-points) and 12 s (bands at 9 k-points) on 16 vCPUs (AMD EPYC).", "Together these used 42 vCPU-minutes."]}}